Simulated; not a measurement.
{"film": "amorphous Zr₂Al₂O₇", "guest": "Mg", "method": "Plane-wave PAW DFT in our DFT code, at Γ, in fixed periodic cells with one added atom of the guest. Many starts were proposed by a learned potential, and r²SCAN found every structure here, with a cutoff of 330 eV, coarse grids and a held total spin. Energies are single points at those structures, with a free spin and the program's search for lower electronic states, in r²SCAN, r²SCAN+rVV10 and PBEsol at 570 eV, and in HSE06 and DD-PBE0 at 510 eV. (The cutoffs are smooth, and the program's warnings quote their upper ends, 10% higher.) Another method may prefer another site, spin or path than r²SCAN's. DD-PBE0 is PBE0 with 1/ε∞ of exact exchange, here 0.26. A full shell with a wide gap was tested for a magnetic state only in r²SCAN. There is no spin–orbit coupling, and no thermal or zero-point term. A cell's highest filled and lowest empty Kohn–Sham levels are given where they lie at the guest, shifted for its images, which can put them outside the gap.", "cells": "The film is modelled by 6 periodic cells, with no surface, which were chosen from 8 for a low energy and a wide gap. First the learned potential PET-MAD-S 1.6 quenched them from the melt at a median rate of about 60 K/ps, with springs to keep hot anions from pairing. r²SCAN, in an earlier build of our DFT code, then aged each by keeping whichever of over 100 local disturbances lowered it, and r²SCAN+rVV10 relaxed it to zero stress. This record uses 2 of them.", "check_against_measurements": "We found no measured energy of solution or charge level to check these against. Ten ions' bonds in silica, two silicate glasses and As₂Se₃ were a mean of 3.7% from those in X-ray absorption, and mostly too long, which missed our mark of 3%. The measured ions have compensating charges nearby, which these lack, and six are in a glass of another composition.", "known_errors": "Cells scatter by a median 0.14 eV, and in 10 trials another seed's first search moved the stablest energy by a mean of 0.15 eV (each about 6% of a typical one), and at worst by 0.65 eV. In cells four times as large, 9 energies at charge +1 moved by a mean of 0.02 eV (about 1%), 16 at +2 by 0.10 eV (2%), and 10 at higher charges by 0.25 eV (5%), and at worst by 0.53 eV. About a tenth of charged sites have a potential that is centred away from the guest, and can be further off. VASP's r²SCAN, at the same structures, differed from 21 energies of solution by a mean of 0.04 eV (1.5%). A search twice as hard found a site over 0.1 eV lower for 16 of 81 charges, and ended that much higher for 3. Real films have rarer and deeper sites, and other defects, than a few small cells do, and their density may differ.", "film_alone": {"atoms_in_a_cell": {"Al": 20, "O": 70, "Zr": 20}, "density_g_per_cm3": 4.74, "r²SCAN_permittivity_at_Γ_as_a_median_of_three_cells": {"static": 15.85, "optical": 3.91}, "gap_at_Γ_eV": {"r²SCAN": 4.27, "r²SCAN+rVV10": 4.26, "PBEsol": 3.74, "HSE06": 5.4, "DD-PBE0": 6.26}}, "definitions": "An energy of solution is that of moving one atom from its own crystal (hcp Mg, relaxed in each semilocal method on a dense mesh), or from the vacuum, to the lowest site found in a cell. Any electrons go to or from the middle of that method's gap. A real contact sets another Fermi level, and each eV higher adds the charge × 1 eV, so a negative energy needn't mean that the metal dissolves. A charge is the whole cell's, and needn't be the guest's oxidation state. Its images are corrected by Kumagai and Oba's scheme. Charges from 0 to +2 were tried. A learned potential relaxed over 100 starts in a cell, in its voids and its bonds, and at each charge r²SCAN relaxed the lowest few and some others. In cell 1 r²SCAN also started from low sites found there for W, Ru and Pt. In cell 2 r²SCAN also started from low sites found there for Sn, Ge and Pt. The guest replaces no atom, so a slow reaction with the film could end lower. A charge has values only if r²SCAN leaves no loose electron, hole or spin in the film in at least half of the cells, though the film's own bonds may take up or give a pair of electrons. A level under 0 or over the gap lies in a band. Two of the film's atoms count as bonded up to 0.33 Å over their covalent radii's sum, unless both are Si, Ge, B or P and they share two or more N, O or C neighbours. A bond is listed as broken or made only if their distance also changes by over 0.5 Å, and a metal's contacts with metals, Si or Ge aren't listed.", "stablest_charge_at_mid-gap": {"r²SCAN": "+2", "r²SCAN+rVV10": "+2", "PBEsol": "+2", "HSE06": "+2", "DD-PBE0": "+2"}, "methods_agree_on": {"the_sign_from_its_crystal": true, "the_sign_from_the_free_atom": true}, "charges_with_no_value": {"0": "In r²SCAN an electron lies in the film, away from the guest, in most or all of the cells.", "+1": "In r²SCAN an electron lies in the film, away from the guest, in most or all of the cells."}, "run_times": ["the guest's starting places, by geometry alone, 2 runs: 7 s each on 4 vCPUs (Intel Xeon).", "relaxations with a learned potential, and not DFT, 12 runs (111 atoms): 6 to 22 s each on one shared H100.", "relaxations at each charge, in r²SCAN at the searches' cutoff, in our DFT code, 2 runs (111 atoms): 417 to 992 s each on 8 vCPUs (AMD EPYC, Intel Xeon).", "relaxations at each charge, in r²SCAN at the searches' cutoff, in our DFT code, 2 runs (111 atoms): 274 to 587 s each on 4 vCPUs (AMD EPYC 9755).", "single points in r²SCAN, then r²SCAN+rVV10, then PBEsol, with the search for lower states, in our DFT code, 4 runs (110 to 111 atoms): 90 to 451 s each on 8 vCPUs (AMD EPYC, Intel Xeon).", "single points in HSE06, then DD-PBE0, with the search for lower states, in our DFT code, 2 runs (110 atoms): 14 to 20 s each on one H200.", "relaxations of the film with the guest taken out, in r²SCAN at the searches' cutoff, in our DFT code, 2 runs (110 atoms): 63 to 65 s each on 4 vCPUs (AMD EPYC).", "single points in r²SCAN, with the search for lower states, in our DFT code, 2 runs (110 atoms): 142 to 323 s each on 8 vCPUs (Intel Xeon).", "single points in HSE06, then DD-PBE0, with the search for lower states, in our DFT code, 2 runs (111 atoms): 17 to 20 s each on one H100.", "the free atom in r²SCAN, in our DFT code (1 atoms): 39 s on 8 vCPUs (AMD EPYC).", "the free atom in r²SCAN+rVV10, in our DFT code (1 atoms): 51 s on 8 vCPUs (AMD EPYC).", "the free atom in PBEsol, in our DFT code (1 atoms): 7 s on 8 vCPUs (AMD EPYC).", "the free atom in HSE06, in our DFT code (1 atoms): 27 s on 8 vCPUs (AMD EPYC).", "the free atom in DD-PBE0, in our DFT code (1 atoms): 40 s on 8 vCPUs (Intel Xeon).", "the guest's own crystal, relaxed in r²SCAN, in our DFT code (2 atoms): 18 s on 8 vCPUs (AMD EPYC).", "the guest's own crystal, relaxed in r²SCAN+rVV10, in our DFT code (2 atoms): 13 s on 8 vCPUs (AMD EPYC).", "the guest's own crystal, relaxed in PBEsol, in our DFT code (2 atoms): 9 s on 8 vCPUs (AMD EPYC)."]}